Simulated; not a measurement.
{"material": "amorphous Ta₈₁Hf₁₃Ge₆ oxide", "family": "optical oxide films and glasses", "design": {"base": "Ta", "second": "Hf", "second_percent": 13, "third": "Ge", "third_percent": 6, "fourth": null, "fourth_percent": 0}, "nominal_atomic_percent": {"Ge": 1.76, "Hf": 3.82, "O": 70.63, "Ta": 23.79}, "method": "The learned potential PET-MAD-S 1.6 cooled 6 melts of about 101 atoms (starting temperature 4200 to 4500 K) at 92 to 98 K/ps, with its pressure corrected to DFT's, to 45% of their starting temperature, and then to 300 K in a few ps. r²SCAN+rVV10 then relaxed each glass's atoms and volume at 0 K. Springs kept the hot anions from pairing. So fast a quench leaves more disorder than a real glass has, and the composition may really crystallise or unmix. VASP then calculated the cells in r²SCAN+rVV10 at one k-point, without spin. A cell counts as relaxed if no force is over 0.15 eV/Å. A learned potential proposes how the ions follow a strain or a field, and directions in which it slides are pinned. That can leave one cell's modulus a fifth too high. The moduli are Voigt's averages, an upper bound. Neighbours are counted within 1.32 times the cation's usual distance to its three nearest anions, and their means are over the cations. The mean bond length averages each kind of bond's median. The formation energy is from the elements' crystals and molecules, whose runs had their own cutoff and k-meshes, with no correction. The electrons' responses are plain r²SCAN's. The spectrum is of independent electrons on a finer mesh, with the empty bands raised by HSE06's shift. Tauc's line is fitted where α is 30,000 to 200,000 per cm, and no gap is given where it ends well below the cells' lowest transitions. The index is at 633 nm, from ε∞ in a finite field, with that spectrum's dispersion.", "check_against_measurements": {"summary": "Against measurements on dense films and bulk glasses of oxides and oxynitrides, this method's mean error, and its root-mean-square error in a change, were: density 1% low and 5% (45 cases); Young's modulus 18% low and 21% (29 cases); index 1% high and 3% (34 cases); dielectric constant κ 3% low and 37% (76 cases); Tauc gap 13% low and 23% (31 cases, and 1 with no value). Over amorphous materials of all sorts, they were 1% high and 2% for 50 bond lengths, and 1% high and 13% for 53 coordination numbers. No formation energy or thermal conductivity was compared.", "properties": {"density": {"bar": "met", "least_change_taken_as_resolved": "12%"}, "Young's modulus": {"bar": "missed, with an error in a change of 21% (23% among films), against a bar of 11% and 64% for predicting no change", "least_change_taken_as_resolved": "26%"}, "refractive index": {"bar": "missed, with an error in a change of 4.1% among films, against a bar of 3.5% and 19% for predicting no change", "least_change_taken_as_resolved": "7%"}, "dielectric constant κ": {"bar": "missed, with an error in a change of 37% (45% among films), against a bar of 15% and 90% for predicting no change", "least_change_taken_as_resolved": "57%"}, "Tauc gap": {"bar": "missed, with an error in a change of 23%, against a bar of 9% and 39% for predicting no change", "least_change_taken_as_resolved": "26%"}, "mean bond length": {"bar": "missed, with an error in a change of 2.7% among films, against a bar of 2% and 22% for predicting no change", "least_change_taken_as_resolved": "4%"}, "mean coordination number": {"bar": "missed, with an error in a change of 13% (15% among films), against a bar of 10% and 69% for predicting no change", "least_change_taken_as_resolved": "17%"}}}, "density_g_per_cm3": {"mean": 7.566, "standard_error": 0.092, "cells": 6}, "youngs_modulus_gpa": {"mean": 97.574, "standard_error": 5.731, "cells": 6}, "refractive_index": {"mean": 2.08, "standard_error": 0.018, "cells": 4}, "static_dielectric_constant": {"mean": 16.994, "standard_error": 0.79, "cells": 4}, "tauc_gap_ev": {"mean": 4.691, "standard_error": 0.073, "cells": 4}, "mean_coordination": {"mean": 5.719, "standard_error": 0.057, "cells": 6}, "mean_bond_length_angstrom": {"mean": 1.976, "standard_error": 0.005, "cells": 6}, "formation_energy_ev_per_atom": {"mean": -3.028, "standard_error": 0.011, "cells": 6}, "reuss_lower_bound_on_youngs_modulus_gpa": 87.227, "neighbours": {"Ge": {"O": {"number": 4.455, "median_distance_angstrom": 1.773}}, "Hf": {"O": {"number": 6.304, "median_distance_angstrom": 2.088}}, "O": {"Ge": {"number": 0.114, "median_distance_angstrom": 1.773}, "Hf": {"number": 0.339, "median_distance_angstrom": 2.088}, "Ta": {"number": 1.925, "median_distance_angstrom": 1.968}}, "Ta": {"O": {"number": 5.722, "median_distance_angstrom": 1.968}}}, "spectrum": {"note": "Near and below the gap it includes the defect states that so fast a quench leaves.", "photon_energy_ev": [3.7, 4.2, 4.7, 5.2, 5.7, 6.2, 6.7, 7.2, 7.7], "epsilon_2": [0.0, 0.0, 0.032, 0.651, 2.392, 4.263, 5.224, 5.273, 4.959]}, "notes_on_the_results": {"remarks": ["HSE06's highest filled and lowest empty levels at Γ, which may be a defect's, lie 4.69, 4.77, 4.47, 4.64 eV apart in the cells. It puts the six levels on each side of the gap 1.06 eV further apart, on average, than r²SCAN does.", "Tauc's line is fitted to the cells' mean r²SCAN spectrum of independent electrons, raised by that much, where α is 30,000 to 200,000 cm⁻¹. α first reaches 10,000 cm⁻¹ at 4.85 eV and 100,000 cm⁻¹ at 5.35 eV.", "The cells' own indices are 2.092, 2.062, 2.123, 2.044, and those cells' mean density is 7.535 g/cm³."]}, "run_times": ["melt and quench on the learned potential PET-MAD-S 1.6 (with VASP's single points, to correct its pressure), 6 runs (99 to 102 atoms): 5,932 to 11,822 s each on 4 vCPUs (AMD EPYC).", "r²SCAN+rVV10 relaxation in VASP, 6 runs (99 to 102 atoms): 1,442 to 4,639 s each on 16 vCPUs (AMD EPYC, Intel Xeon).", "r²SCAN response to a field in VASP, 4 runs (99 to 102 atoms): 1,352 to 2,420 s each on 16 vCPUs (AMD EPYC, Intel Xeon).", "r²SCAN+rVV10 force constants in VASP, 4 runs (99 to 102 atoms): 958 to 1,081 s each on 16 vCPUs (AMD EPYC, Intel Xeon).", "r²SCAN+rVV10 elastic constants in VASP, 6 runs (99 to 102 atoms): 1,485 to 2,309 s each on 16 vCPUs (AMD EPYC, Intel Xeon).", "HSE06 levels in VASP, 4 runs (99 to 102 atoms): 262 to 393 s each on 16 vCPUs (AMD EPYC, Intel Xeon).", "r²SCAN optical spectrum in VASP, 4 runs (99 to 102 atoms): 606 to 2,046 s each on 16 vCPUs (AMD EPYC, Intel Xeon)."]}